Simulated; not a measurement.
{"formula": "Rb3AcNp2O9", "space_group": "P-3m1", "property": "relaxed structure and formation energy", "method": {"name": "r²SCAN+U (U = 1 eV on Np)", "program": "dft", "known_error": "On 18 oxides and halides of Np and Pu in our tests, each left out of the fit of its elements' energies, it missed measured formation enthalpies by 0.04 eV per atom on average, but, partly against estimated enthalpies, it put some halides 0.05 to 0.27 too low."}, "notes": ["A learned potential took the relaxation's first steps, and DFT finished it. No distortion of lower symmetry was looked for, except any that an order of spins or orbitals brings, so the crystal may be unstable against one.", "The values with spin–orbit coupling rest on a further run, with no atom moved and the spins started along c. All the others leave it out.", "The hull is built from a list of measured and predicted phases of these elements, in the same method. Most of those were relaxed by a learned potential and then loosely by DFT, which in a few left the potential's cell as it was.", "The energies of the metals with a U, and of O₂, F₂ and Cl₂, each have a shift that is fitted to measured formation enthalpies.", "A label such as Rb1 counts that element's sites, in the structure's order.", "The formation energy is relative to bcc Rb, fcc Ac, Np's fitted energy and O₂'s fitted energy.", "Our list of phases has no other structure of this formula, so none was compared.", "The moments on neptunium are the spins alone, without the orbital moment, which opposes the spin and is usually as large or larger. The real moments on neptunium, and their order, may be quite different, or they may vanish.", "Actinium and neptunium have no stable isotopes, so this crystal is radioactive.", "The formation energy isn't corrected for spin–orbit coupling.", "In our tests on NpO₂ and PuO₂, the gap in r²SCAN+U was 0.9 to 1.4 eV too narrow (against the measured gaps in McCleskey et al., J. Appl. Phys. 113, 013515, 2013).", "With spin–orbit coupling a gap in r²SCAN+U is usually too narrow, so it needn't be nearer the real one than the gap without.", "r²SCAN+U can choose the wrong magnetic order, or give one to a crystal that really has none."], "caution": "Some of these results are doubtful; see the notes after them.", "values": {"formation_energy_eV_per_atom": -2.877, "energy_above_hull_meV_per_atom": 26, "band_gap_eV": 2.54, "gap_is_direct": true, "least_direct_gap_eV": 2.54, "density_g_per_cm3": 7.05, "volume_Å3_per_atom": 17.3, "magnetic_order": "antiferromagnetic", "kind_of_order_is_decided_in_this_method": true, "net_moment_μB_per_formula_unit": 0.0, "band_gap_with_spin_orbit_eV": 1.83, "dimensions_of_bonding": 3, "is_polar": false, "nearest_neighbours_Å": {"Np–O": 2.01, "Ac–O": 2.46, "Rb–O": 3.08}, "neighbours": {"Rb1": "12 O (6 at 3.08 and 6 at 3.12 Å) [RbO₁₂ cuboctahedron]", "Rb2": "12 O (3 at 3.12, 6 at 3.13 and 3 at 3.22 Å) [RbO₁₂ cuboctahedron]", "Ac": "6 O at 2.46 Å [AcO₆ octahedron]", "Np": "6 O (3 at 2.01 and 3 at 2.16 Å) [NpO₆ octahedron]", "O1": "2 Np at 2.16 Å (180° apart) and 4 Rb at 3.12 Å", "O2": "1 Np at 2.01 Å, 1 Ac at 2.46 Å and 4 Rb (1 at 3.08, 2 at 3.13 and 1 at 3.22 Å)"}, "shortest_distances_of_other_pairs_Å": {"Rb–Np": 3.75, "Rb–Ac": 3.83}, "lowest_mixture_of_other_formulas": [{"formula": "Rb2NpO4", "space_group": "I4/mmm", "share_of_atoms": 0.544, "formation_energy_eV_per_atom": -2.655, "structure_is_from": "the Materials Project"}, {"formula": "Rb2Np2O7", "space_group": "Imma", "share_of_atoms": 0.244, "formation_energy_eV_per_atom": -2.801, "structure_is_by_analogy": true}, {"formula": "Ac6NpO12", "space_group": "R-3", "share_of_atoms": 0.211, "formation_energy_eV_per_atom": -3.66, "structure_is_from": "Alexandria"}], "energy_above_that_mixture_meV_per_atom": 26}, "structure": {"cell": {"a": 6.24, "c": 7.693}, "sites": [["Rb", "1a", 0, 0, 0], ["Rb", "2d", "1/3", "2/3", 0.3319], ["Ac", "1b", 0, 0, 0.5], ["Np", "2d", "1/3", "2/3", 0.8445], ["O", "3e", 0.5, 0, 0], ["O", "6i", 0.1823, 0.8177, 0.6925]], "relaxed_in": "r²SCAN+U (U = 1 eV on Np)", "before_relaxation": {"source": "a calculated one from the Alexandria database", "space_group": "P-3m1", "cell": {"a": 6.29, "c": 7.748}, "sites": [["Rb", "1a", 0, 0, 0], ["Rb", "2d", "1/3", "2/3", 0.3306], ["Ac", "1b", 0, 0, 0.5], ["Np", "2d", "1/3", "2/3", 0.8441], ["O", "3e", 0.5, 0, 0], ["O", "6i", 0.1823, 0.8177, 0.6919]]}}, "notes_on_the_results": {"notes": ["Through its 6 O, Ac shares corners with 6 Np. Through its 6 O, Np shares corners with 3 Ac and 3 Np (Np–O–Np 180°). That count leaves out Rb.", "Occupations of the f shells' natural orbitals, out of 1 for each spin, with U = 1 eV on Np: Np, majority 1.00, 0.38, 0.36 × 2, 0.14, 0.13 × 2 and minority 0.26, 0.24 × 2, 0.13 × 3, 0.00. These 5f orbitals are found without spin–orbit coupling, which would mix them, so the real states are combinations of them.", "The electrons with a U may settle in several states, and this is the lowest that a search found in this cell.", "The band gap is direct, at Γ."]}, "run_times": {"relaxation_and_ground_state": ["The learned potential PET-OMat, first guess at the structure, which DFT may not use (15 atoms): 8 s on 4 vCPUs (AMD EPYC).", "r²SCAN+U single point, 10 runs (15 atoms): from 27 s (36 k-points, light settings) to 2.9 min (144 k-points, spin-polarised) on 4 vCPUs (Intel Xeon), summing to 9.8 min.", "r²SCAN+U single point, 7 runs (spin-polarised): from 12 s (15 atoms, 36 k-points) to 56 s (30 atoms, 32 k-points, light settings) on 16 vCPUs, summing to 3.4 min.", "r²SCAN+U search for the lowest filling of the orbitals, 2 runs (15 atoms, 18 k-points, spin-polarised, light settings): 34 s to 5.8 min each on 4 vCPUs (Intel Xeon).", "r²SCAN+U relaxation (15 atoms, 36 k-points, spin-polarised, 6 steps): 33 s on 16 vCPUs (Intel Xeon).", "r²SCAN+U single point with band energies (15 atoms, 144 k-points, bands at 38 k-points, spin-polarised): 54 s on 16 vCPUs (Intel Xeon).", "r²SCAN+U single point with band energies, 2 runs (15 atoms, spin-polarised): 93 s (36 k-points, bands at 9 k-points) and 2.2 min (144 k-points, bands at 3 k-points) on 4 vCPUs (Intel Xeon).", "r²SCAN+U+SOC single point with band energies, 2 runs (15 atoms, 36 k-points): 91 s (bands at 9 k-points) and 3.7 min (with a search for the band edges over many further k-points) on 16 vCPUs (Intel Xeon).", "Together these used 4.0 vCPU-hours."]}}